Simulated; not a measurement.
{"formula": "PbF2", "space_group": "Fm-3m", "property": "the electronic permittivity and Born charges in a chosen functional, on the same structure", "method": {"name": "the electrons' response, starting from the crystal as relaxed in r²SCAN", "program": "our DFT code", "settings": {"functional": "hse06"}, "run_in": "HSE06", "as_run": ["Our DFT code calculated the response to a field by perturbation theory in HSE06, on the structure from r²SCAN."], "by_quantity": ["birefringence: HSE06, on the structure from r²SCAN, of the electrons alone, at long wavelengths; in size", "electronic permittivity: HSE06, on the structure from r²SCAN", "refractive index: HSE06, on the structure from r²SCAN, of the electrons alone, at long wavelengths"], "in_general": "Perturbation theory in the chosen functional, with no U, gives the electrons' response to a uniform field, with local fields and exchange and correlation. The structure and magnetic order stay the ground state's, so a difference between functionals is the electrons' alone. Against about 20 crystals' measurements, the mean permittivity in PBEsol was typically 10% high, in r²SCAN 4% high and in HSE06 2% off, more at narrow gaps. Our DFT code, or in a repeat VASP, gives the permittivity and the Born charges, and our own scripts impose the crystal's symmetry and the charges' sum rule, and take square roots for the indices."}, "notes": ["Our DFT code calculated the response to a field by perturbation theory in HSE06, on the structure from r²SCAN."], "structure": {"cell": {"a": 5.921}, "sites": [["Pb", "4a", 0, 0, 0], ["F", "8c", 0.25, 0.25, 0.25]], "relaxed_in": "r²SCAN", "starting_structure": "a measured one from the Crystallography Open Database"}, "values": {"electronic_permittivity_in_HSE06": 3.04, "refractive_index_in_HSE06": 1.743, "birefringence_in_HSE06": 0}, "notes_on_the_results": {"notes": ["Electronic permittivity ε∞, with the ions held: 3.04. Well below the gap and above the vibrations, the mean gives a refractive index of 1.743.", "Born charges in e, as means over directions: Pb +3.20, F −1.60."]}, "run_times": {"this_calculation": ["Our DFT code, HSE06 single point (3 atoms, 4×4×4 k-mesh): 2 s on 16 vCPUs (Intel Xeon).", "Our DFT code, HSE06 DFPT permittivity and Born charges with their ground state (3 atoms, 4×4×4 k-mesh, 4×4×4 k-mesh for the field's response in a reduced basis, 3×3×3 k-mesh for the exact exchange in that response): 19 s on 16 vCPUs (Intel Xeon).", "Together these used 5.6 vCPU-minutes."]}}